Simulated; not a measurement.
{"formula": "SrO2", "space_group": "I4/mmm", "property": "effective masses", "method": {"name": "r²SCAN without spin–orbit coupling or phonons, as the bare bands' conductivity masses, averaged over each edge's carriers at 300 K", "program": "The DFT code and BoltzTraP2 26.3.1", "known_error": "In our tests against HSE06 with spin–orbit coupling, r²SCAN's mean masses were 8% off for the electrons of 12 semiconductors and 13% off for the holes of nine, which were mostly too light."}, "notes": ["A carrier's mass is the harmonic mean over directions.", "The distance to the next band is the least at one k-point, among the states within 0.1 eV of the edge.", "Coordinates of k are in the reciprocal axes of the conventional cell.", "The remaining notes are on the crystal's structure and ground state.", "A real form can lie above another if it is made at high pressure or temperature. DFT can also misrank two forms, as r²SCAN puts rutile above anatase, and hcp Co above bcc.", "The gap in r²SCAN is typically 20 to 30% too narrow, by our tests."], "structure": {"cell": {"a": 3.538, "c": 6.674}, "sites": [["Sr", "2a", 0, 0, 0], ["O", "4e", 0, 0, 0.3885]], "relaxed_in": "r²SCAN", "starting_structure": "a measured one from the Crystallography Open Database"}, "values": {"electron_mass_mₑ": 0.6, "electron_masses_by_direction_mₑ": {"in the ab plane": 0.46, "along c": 1.7}, "electron_density_of_states_mass_mₑ": 0.7, "effective_density_of_conduction_states_at_300_K_per_cm3": 1.5e+19, "conduction_bottom_at": "zone-boundary point k = (0, 0, 1)", "distance_to_the_next_conduction_band_eV": 0.43, "hole_mass_mₑ": 2.7, "hole_masses_by_direction_mₑ": {"in the ab plane": 5.1, "along c": 1.4}, "hole_density_of_states_mass_mₑ": 5.9, "effective_density_of_valence_states_at_300_K_per_cm3": 3.6e+20, "valence_top_at": "zone-boundary point k = (0, 0, 1)", "distance_to_the_next_valence_band_eV": 0.0}, "ground_state": {"method": "r²SCAN", "program": "dft", "energy_above_hull_meV_per_atom": 9, "magnetic_order": "none"}, "notes_on_the_results": {"notes": ["Two bands meet at the valence top.", "The remaining notes are on the crystal's structure and ground state.", "The crystal lies 9 meV per atom above another structure of this formula, one from OQMD in space group C2/c."]}, "run_times": {"this_property": ["r²SCAN single point with band energies, 5 runs (3 atoms, 200 k-points): from 3 s (bands at 114 k-points) to 4 s (bands at 286 k-points) on 4 vCPUs (AMD EPYC), summing to 16 s.", "BoltzTraP2, band interpolation and Boltzmann transport (3 atoms, 4 bands, 624 irreducible k-points): 12 s on 4 vCPUs (AMD EPYC).", "Together these used 1.9 vCPU-minutes."]}}